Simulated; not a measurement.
{"formula": "C3H3O3F4", "space_group": "C2/c", "property": "electric field gradients and quadrupole couplings", "method": {"name": "r²SCAN+rVV10", "program": "dft", "known_error": "In our tests on 74 crystals, 83 quadrupole couplings of various elements lay typically 10% from the measured ones, and within 25% four times in five, though small ones can be far off."}, "notes": ["The gradients are for atoms at rest. Vzz is the tensor's principal value of largest size. A coupling is the size of eQVzz/h, for the isotope's tabulated quadrupole moment Q (Stone, IAEA, INDC(NDS)-0833, 2021). A site's number counts its element's sites in the structure's order.", "Our tests had no ²H. Where water or a CH₃, NH₃ or NH₄ group turns, a measured coupling is an average, and can be far smaller.", "The remaining notes are on the crystal's structure and ground state.", "In a crystal of molecules, the gap in r²SCAN+rVV10 was typically 35 to 45% narrower than by G₀W₀ in our tests."], "caution": "Some of these results are doubtful; see the notes after them.", "values": {"sites": {"C1": {"Vzz_1e21_V_per_m2": -3.77, "asymmetry": 0.89}, "C2": {"Vzz_1e21_V_per_m2": -4.25, "asymmetry": 0.82}, "C3": {"Vzz_1e21_V_per_m2": 3.45, "asymmetry": 0.36}, "H1": {"Vzz_1e21_V_per_m2": 1.06, "asymmetry": 0.13, "isotope": "2H", "quadrupole_coupling_size_MHz": 0.073, "highest_NQR_line_MHz": 0.058}, "H2": {"Vzz_1e21_V_per_m2": 3.41, "asymmetry": 0.13, "isotope": "2H", "quadrupole_coupling_size_MHz": 0.236, "highest_NQR_line_MHz": 0.184}, "H3": {"Vzz_1e21_V_per_m2": 3.68, "asymmetry": 0.1, "isotope": "2H", "quadrupole_coupling_size_MHz": 0.254, "highest_NQR_line_MHz": 0.197}, "O1": {"Vzz_1e21_V_per_m2": 11.3, "asymmetry": 0.3, "Vzz_axis": "at 51° to the line to its nearest atom, an H", "isotope": "17O", "quadrupole_coupling_size_MHz": 7.0, "highest_NQR_line_MHz": 2.06}, "O2": {"Vzz_1e21_V_per_m2": -13.2, "asymmetry": 0.29, "Vzz_axis": "at 90° to its shortest bond (to C)", "isotope": "17O", "quadrupole_coupling_size_MHz": 8.16, "highest_NQR_line_MHz": 2.41}, "O3": {"Vzz_1e21_V_per_m2": -13.1, "asymmetry": 0.73, "Vzz_axis": "at 84° to the line to its nearest atom, an H", "isotope": "17O", "quadrupole_coupling_size_MHz": 8.1, "highest_NQR_line_MHz": 2.24}, "F1": {"Vzz_1e21_V_per_m2": 28.5, "asymmetry": 0.09}, "F2": {"Vzz_1e21_V_per_m2": 28.3, "asymmetry": 0.06}, "F3": {"Vzz_1e21_V_per_m2": 28.9, "asymmetry": 0.08}, "F4": {"Vzz_1e21_V_per_m2": 28.1, "asymmetry": 0.09}}}, "structure": {"cell": {"a": 21.492, "b": 4.917, "c": 10.657, "beta": 111.86}, "sites": [["C", "8f", 0.0249, 0.2197, 0.325], ["C", "8f", 0.0984, 0.2806, 0.3415], ["C", "8f", 0.1491, 0.2025, 0.4835], ["H", "8f", 0.1774, 0.287, 0.675], ["H", "8f", 0.2086, 0.1177, 0.8589], ["H", "8f", 0.2444, 0.151, 0.1535], ["O", "8f", 0.1405, 0.3399, 0.5779], ["O", "8f", 0.1917, 0.0285, 0.4949], ["O", "8f", 0.2265, 0.2024, 0.7961], ["F", "8f", 0.0052, 0.4092, 0.3929], ["F", "8f", 0.0237, 0.0262, 0.8802], ["F", "8f", 0.1049, 0.4515, 0.8213], ["F", "8f", 0.1127, 0.8612, 0.7469]], "relaxed_in": "r²SCAN+rVV10", "starting_structure": "a measured one from the Crystallography Open Database"}, "ground_state": {"method": "r²SCAN+rVV10", "program": "dft", "energy_above_hull_meV_per_atom": 175, "magnetic_order": "none"}, "notes_on_the_results": {"notes": ["By Löwdin's projections, O1's p orbital along the axis of Vzz holds 1.38 electrons, and the two across it 1.70 each on average; O2's p orbital along the axis of Vzz holds 1.80 electrons, and the two across it 1.49 each on average; O3's p orbital along the axis of Vzz holds 1.92 electrons, and the two across it 1.56 each on average. These counts move charge from anions to cations, so they compare only between sites with like neighbours, and to about 0.03 electron. In our tests such counts followed large changes of a gradient, but not always those of about 10%.", "Where the asymmetry is near 1, Vzz's sign and axis say little.", "The remaining notes are on the crystal's structure and ground state.", "Its volume ends 9% smaller and its cell's b ends 6% shorter than in the measured structure from which it began. The calculation leaves out thermal and zero-point expansion."]}, "run_times": {"this_property": ["r²SCAN+rVV10 single point with electric field gradients (52 atoms, 80 k-points): 13 s on 16 vCPUs (AMD EPYC).", "r²SCAN+rVV10 single point (52 atoms, 80 k-points): 20 s on 16 vCPUs (AMD EPYC).", "Together these used 8.8 vCPU-minutes."]}}